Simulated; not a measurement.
{"formula": "Li2S5O16", "space_group": "C2/c", "property": "refractive index and optical absorption", "method": {"name": "r²SCAN by independent particles, moved to HSE06's gap, without excitons, local fields, phonons or spin–orbit coupling", "program": "dft", "known_error": "In our tests on 54 crystals with direct gaps over 1.2 eV, it missed the refractive index measured below the gap by 3% on average, while Abbe numbers were about a quarter too high, and absorption near the edge was often only half the measured."}, "notes": ["The onsets share the error of HSE06's gap. In our tests on 19 crystals other than halides to which it gave over 6 eV, HSE06 missed the measured gap, mostly an edge of absorption, by 0.65 eV on average, and was usually too narrow.", "The remaining notes are on the crystal's structure and ground state.", "The gap in r²SCAN is typically 20 to 30% too narrow, by our tests."], "values": {"refractive_index_at_long_wavelengths": 1.58, "electronic_permittivity": 2.51, "refractive_index_at_589_nm": 1.6, "refractive_index_at_589_nm_by_polarisation": {"perpendicular to the bc plane": 1.59, "along b": 1.6, "along c": 1.6}, "birefringence_at_long_wavelengths": 0.01, "birefringence_at_589_nm": 0.011, "abbe_number": 70, "onset_of_direct_absorption_at_1_per_μm_eV": 7.5, "onset_above_band_gap_eV": 0.58, "onset_of_direct_absorption_at_10_per_μm_eV": 8.34, "direct_absorption_at_589_nm_per_μm": 0, "efficiency_of_an_ideal_solar_cell_0.5_μm_thick_by_direct_absorption_percent": 0.0}, "structure": {"cell": {"a": 18.689, "b": 6.672, "c": 10.008, "beta": 106.39}, "sites": [["Li", "4a", 0, 0, 0], ["Li", "4c", 0.25, 0.25, 0], ["S", "4e", 0, 0.6349, 0.25], ["S", "8f", 0.122, 0.3763, 0.3917], ["S", "8f", 0.1595, 0.0538, 0.2228], ["O", "8f", 0.0171, 0.2647, 0.8798], ["O", "8f", 0.0665, 0.4868, 0.2479], ["O", "8f", 0.0769, 0.2344, 0.4359], ["O", "8f", 0.0814, 0.0733, 0.1545], ["O", "8f", 0.1592, 0.4694, 0.9828], ["O", "8f", 0.1768, 0.284, 0.3226], ["O", "8f", 0.1796, 0.0942, 0.8303], ["O", "8f", 0.2099, 0.0872, 0.1412]], "relaxed_in": "r²SCAN", "starting_structure": "a calculated one from the Materials Cloud three-dimensional crystals database, as copied in the data set Massive Atomic Diversity"}, "ground_state": {"method": "r²SCAN", "program": "dft", "energy_above_hull_meV_per_atom": 0, "magnetic_order": "none"}, "notes_on_the_results": {"notes": ["Every transition is moved up by 1.35 eV, which makes the least direct gap 6.93 eV, as in HSE06. That is also its band gap, to within 0.02 eV.", "The transition across r²SCAN's least direct gap, at Γ, is forbidden or nearly so: its Kane energy 2|p|²/m is under 0.01 eV. The first transition at that point whose mean Kane energy is 1 eV or more lies 1.80 eV higher.", "Direct absorption that is under 1 per μm, but can still matter in a thick piece, begins at the least direct gap of 6.93 eV.", "Some polarisation reaches 1 per μm at 7.43 eV, and at 7.74 eV all of them do, a spread of 0.31 eV. The first polarisation lies at 10° from a and the last at 12° from c, 52° apart. In between, the strongest absorption falls back to 0.99 per μm, at 7.57 eV.", "Up to 14 eV, the mean ε₂, smoothed by 0.1 eV, has peaks of 3.0 at 9.5 eV, 3.4 at 10.5 eV, 2.8 at 11.3 eV and 2.3 at 13.3 eV."]}, "run_times": {"this_property": ["HSE06 single point with band energies (46 atoms, 9 k-points, bands at 5 k-points): 24 s on 16 vCPUs (AMD EPYC).", "r²SCAN single point with independent-particle optics (46 atoms, 36 k-points, 272 bands, k·p interpolation between the k-points): 39 s on 16 vCPUs (AMD EPYC).", "r²SCAN single point with independent-particle optics (46 atoms, 36 k-points, 1 k-point for the optics, 91 empty bands): 22 s on 16 vCPUs (AMD EPYC).", "Together these used 23 vCPU-minutes."]}}